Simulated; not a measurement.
{"material": "amorphous In₅₁Ga₃₉Zn₁₀ oxide", "family": "amorphous oxide semiconductors", "design": {"base": "In", "second": "Zn", "second_percent": 10, "third": "Ga", "third_percent": 39, "fourth": null, "fourth_percent": 0}, "nominal_atomic_percent": {"Ga": 15.92, "In": 20.82, "O": 59.18, "Zn": 4.08}, "method": "One cell of this glass, which learned potentials quenched from the melt and DFT then relaxed. One cell's values scatter about the glass's. Springs kept the hot anions from pairing. So fast a quench leaves more disorder than a real glass has, and the composition may really crystallise or unmix. VASP then calculated the cells in r²SCAN+rVV10 at one k-point, without spin. A cell counts as relaxed if no force is over 0.15 eV/Å. A learned potential proposes how the ions follow a strain or a field, and directions in which it slides are pinned. That can leave one cell's modulus a fifth too high. The moduli are Voigt's averages, an upper bound. Neighbours are counted within 1.32 times the cation's usual distance to its three nearest anions, and their means are over the cations. The mean bond length averages each kind of bond's median. The formation energy is from the elements' crystals and molecules, whose runs had their own cutoff and k-meshes, with no correction. The electrons' responses are plain r²SCAN's. ε∞ is from our DFT code, by perturbation theory on a 3×3×3 mesh, with the cells as VASP had relaxed them. The ions' part of κ is VASP's, with Born charges from a finite field at one k-point. The spectrum is VASP's, of independent electrons on a 3×3×3 mesh, with the empty bands raised by HSE06's shift. Tauc's line is fitted where α is 30,000 to 200,000 per cm, and no gap is given where it ends well below the cells' lowest transitions. The index is at 633 nm, from our DFT code's ε∞, with that spectrum's dispersion.", "check_against_measurements": {"summary": "Against measurements on dense films and bulk glasses of oxides and oxynitrides, this method's mean error, and its root-mean-square error in a change, were: density 1% low and 5% (45 cases); Young's modulus 18% low and 21% (29 cases); index 1% high and 3% (34 cases); dielectric constant κ 3% low and 37% (76 cases); Tauc gap 13% low and 23% (31 cases, and 1 with no value). Over amorphous materials of all sorts, they were 1% high and 2% for 50 bond lengths, and 1% high and 13% for 53 coordination numbers. No formation energy or thermal conductivity was compared. Those cases had ε∞ from VASP's finite field at one k-point, so the index and κ with our DFT code's ε∞ haven't been compared with measurements.", "properties": {"density": {"bar": "met", "least_change_taken_as_resolved": "12%"}, "Young's modulus": {"bar": "missed, with an error in a change of 21% (23% among films), against a bar of 11% and 64% for predicting no change", "least_change_taken_as_resolved": "26%"}, "refractive index": {"bar": "missed, with an error in a change of 4.1% among films, against a bar of 3.5% and 19% for predicting no change", "least_change_taken_as_resolved": "7%"}, "dielectric constant κ": {"bar": "missed, with an error in a change of 37% (45% among films), against a bar of 15% and 90% for predicting no change", "least_change_taken_as_resolved": "57%"}, "mean bond length": {"bar": "missed, with an error in a change of 2.7% among films, against a bar of 2% and 22% for predicting no change", "least_change_taken_as_resolved": "4%"}, "mean coordination number": {"bar": "missed, with an error in a change of 13% (15% among films), against a bar of 10% and 69% for predicting no change", "least_change_taken_as_resolved": "17%"}}}, "atoms_in_the_cell": {"Ga": 15, "In": 21, "O": 58, "Zn": 4}, "density_g_per_cm3": 6.137, "youngs_modulus_gpa": 95.175, "mean_coordination": 4.925, "mean_bond_length_angstrom": 2.05, "formation_energy_ev_per_atom": -1.831, "static_dielectric_constant": 13.253, "refractive_index": 2.1, "bulk_modulus_gpa": 91.61, "shear_modulus_gpa": 35.865, "electronic_dielectric_constant": 4.158, "hse06_gap_between_levels_at_gamma_ev": 2.094, "failures": [], "structure_from_the_learned_potential": {"cubic_cell_side_angstrom": 10.779, "positions_angstrom": {"Ga": [[2.694, 9.78, 1.798], [4.181, 2.736, 5.209], [8.052, 9.406, 7.536], [5.395, 2.455, 8.157], [4.959, 8.424, 6.798], [2.109, 9.182, 7.308], [2.077, 2.632, 2.076], [7.431, 4.24, 1.15], [0.804, 6.24, 8.639], [8.177, 9.257, 1.521], [10.237, 1.044, 8.417], [8.638, 6.254, 5.493], [3.943, 7.527, 4.014], [10.385, 7.991, 6.443], [10.218, 0.152, 5.432]], "In": [[1.025, 3.19, 6.934], [9.269, 6.382, 2.423], [6.829, 4.428, 4.193], [2.225, 0.453, 9.525], [7.59, 1.076, 10.394], [1.851, 6.725, 0.774], [10.189, 3.728, 0.0], [6.98, 1.15, 6.071], [5.331, 6.047, 9.478], [9.643, 2.854, 3.788], [3.708, 5.335, 6.589], [8.432, 4.096, 7.924], [2.755, 3.973, 9.622], [1.343, 5.309, 4.231], [8.59, 6.785, 9.609], [4.993, 9.699, 9.68], [6.282, 1.326, 3.061], [10.49, 9.303, 9.85], [7.139, 8.567, 4.217], [10.755, 0.516, 1.767], [4.376, 4.704, 1.717]], "O": [[10.064, 0.849, 3.771], [7.203, 5.656, 8.636], [4.444, 6.916, 7.729], [0.737, 10.287, 8.096], [4.719, 6.469, 2.748], [3.526, 9.475, 6.181], [4.609, 4.077, 8.481], [0.252, 0.565, 10.33], [5.491, 1.115, 9.469], [9.113, 8.473, 2.98], [8.698, 0.048, 8.921], [7.652, 6.395, 3.882], [3.551, 10.701, 0.307], [2.57, 4.214, 2.841], [0.627, 6.557, 2.58], [5.898, 7.983, 10.284], [6.175, 0.759, 1.145], [1.912, 4.979, 7.849], [6.555, 8.846, 2.216], [6.1, 5.314, 0.556], [8.746, 0.192, 1.229], [7.582, 2.321, 4.417], [0.826, 9.339, 1.739], [8.884, 8.395, 0.075], [7.238, 2.395, 7.803], [1.027, 4.93, 10.444], [5.42, 7.785, 5.146], [2.685, 3.582, 5.759], [1.201, 7.591, 7.305], [4.297, 1.558, 3.836], [8.548, 10.59, 6.194], [8.601, 4.294, 2.727], [10.404, 6.631, 5.134], [0.722, 7.503, 9.999], [3.404, 9.225, 3.449], [8.18, 3.014, 10.761], [2.01, 0.84, 2.327], [0.314, 9.326, 5.3], [10.14, 2.924, 8.73], [8.961, 5.512, 0.525], [6.211, 9.464, 7.738], [6.246, 10.541, 4.568], [2.799, 6.514, 5.04], [3.351, 2.928, 0.662], [8.267, 8.011, 6.012], [10.593, 1.506, 6.612], [9.444, 8.362, 8.159], [0.16, 2.757, 1.756], [6.052, 3.475, 2.396], [4.943, 1.644, 6.552], [3.28, 8.176, 1.005], [5.136, 4.321, 5.315], [8.158, 4.591, 5.919], [2.218, 2.243, 8.559], [3.549, 5.646, 10.679], [3.172, 9.528, 8.775], [9.863, 5.677, 8.273], [0.128, 3.852, 5.034]], "Zn": [[4.602, 1.542, 0.5], [4.163, 10.53, 4.65], [0.292, 8.526, 3.443], [5.21, 7.726, 1.333]]}}, "structure_relaxed_by_dft": {"cubic_cell_side_angstrom": 10.793, "positions_angstrom": {"Ga": [[2.692, 9.793, 1.796], [4.184, 2.738, 5.21], [8.063, 9.41, 7.539], [5.403, 2.458, 8.168], [4.962, 8.44, 6.808], [2.11, 9.203, 7.317], [2.087, 2.633, 2.085], [7.444, 4.244, 1.152], [0.806, 6.25, 8.652], [8.184, 9.267, 1.525], [10.249, 1.048, 8.433], [8.647, 6.268, 5.503], [3.947, 7.535, 4.017], [10.409, 7.998, 6.457], [10.233, 0.158, 5.437]], "In": [[1.024, 3.202, 6.95], [9.287, 6.39, 2.42], [6.836, 4.438, 4.198], [2.228, 0.46, 9.543], [7.598, 1.075, 10.4], [1.848, 6.734, 0.773], [10.205, 3.738, 10.791], [6.99, 1.149, 6.079], [5.338, 6.057, 9.489], [9.652, 2.862, 3.798], [3.719, 5.341, 6.601], [8.441, 4.103, 7.93], [2.76, 3.983, 9.638], [1.345, 5.315, 4.237], [8.595, 6.794, 9.616], [4.999, 9.711, 9.699], [6.297, 1.328, 3.063], [10.49, 9.319, 9.874], [7.147, 8.575, 4.219], [10.765, 0.522, 1.769], [4.382, 4.708, 1.714]], "O": [[10.069, 0.853, 3.766], [7.207, 5.658, 8.642], [4.447, 6.929, 7.746], [0.735, 10.299, 8.117], [4.727, 6.469, 2.75], [3.526, 9.49, 6.177], [4.619, 4.088, 8.496], [0.26, 0.574, 10.356], [5.495, 1.114, 9.485], [9.12, 8.481, 2.989], [8.712, 0.037, 8.939], [7.661, 6.404, 3.883], [3.556, 10.715, 0.311], [2.584, 4.222, 2.853], [0.628, 6.565, 2.584], [5.917, 7.995, 10.291], [6.189, 0.769, 1.144], [1.922, 4.985, 7.864], [6.55, 8.87, 2.219], [6.105, 5.316, 0.549], [8.763, 0.189, 1.215], [7.591, 2.329, 4.426], [0.817, 9.35, 1.732], [8.891, 8.396, 0.078], [7.253, 2.397, 7.815], [1.03, 4.939, 10.463], [5.431, 7.796, 5.151], [2.685, 3.587, 5.771], [1.216, 7.596, 7.32], [4.302, 1.56, 3.825], [8.568, 10.621, 6.216], [8.621, 4.302, 2.729], [10.425, 6.632, 5.146], [0.723, 7.524, 10.016], [3.398, 9.235, 3.454], [8.198, 3.005, 10.785], [2.011, 0.834, 2.337], [0.318, 9.34, 5.309], [10.143, 2.93, 8.743], [8.974, 5.522, 0.52], [6.216, 9.484, 7.751], [6.267, 10.556, 4.57], [2.805, 6.514, 5.051], [3.357, 2.936, 0.662], [8.271, 8.032, 6.02], [10.634, 1.507, 6.623], [9.46, 8.364, 8.176], [0.163, 2.764, 1.76], [6.056, 3.478, 2.402], [4.952, 1.643, 6.554], [3.284, 8.182, 1.003], [5.152, 4.323, 5.338], [8.168, 4.593, 5.924], [2.213, 2.252, 8.581], [3.553, 5.66, 10.693], [3.187, 9.558, 8.78], [9.874, 5.679, 8.292], [0.132, 3.852, 5.039]], "Zn": [[4.607, 1.548, 0.499], [4.174, 10.547, 4.65], [0.294, 8.537, 3.449], [5.212, 7.738, 1.333]]}}, "run_times": ["r²SCAN response to a field in our DFT code, 4 runs (98 atoms): 26 to 33 s each on one H100."]}